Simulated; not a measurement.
{"series": "Ions by the loss of F from RuFClₙ, in the gas", "what_changes": "the number of Cl ligands, n", "about": "These values are gathered from the members' own records, and the series may have further members that aren't given here. A pair of members is compared in the methods that have both. The methods disagree on it if two put it in opposite orders, each by more than any stated margin, and it's otherwise too close to tell if one is within that margin. Signs are counted likewise. A percentage is null where the mean size is within the margin. Agreement between methods doesn't show that they're right.", "quantities": [{"quantity": "the threshold at 0 K of dissociative attachment, with the electron on what is lost, in eV", "methods_and_checks": ["A threshold is the least energy that an electron has to bring for the parts at rest, with no barrier or resonance calculated, and a negative one means that the step gives out energy. Single points in PySCF, in a triple-zeta basis with diffuse functions (quadruple zeta for CCSD(T)), on ωB97X-D3(BJ) structures, with a shared spin–orbit shift and, unless the value is vertical, zero-point energy. A member may never have been made. Each ion has the lowest form that any start reached. Other isomers weren't searched for, and may lie lower. Thresholds of attachment aren't checked against measurements."], "members": [{"member": "e⁻ + RuF → Ru + F⁻", "note": "The spin–orbit shift, which is only rough for a transition metal's ions, is 0.17 eV for this value. One determinant may give only part of the spin–orbit lowering of the free Ru, so thresholds that produce it may be too high.", "ωB97M-V": 1.22, "PBE0-D3(BJ)": 0.98, "r²SCAN-D4": 1.09, "B2GP-PLYP-D3(BJ)": 0.91, "CCSD(T)": 0.92}, {"member": "e⁻ + RuFCl → RuCl + F⁻", "ωB97M-V": 1.39, "PBE0-D3(BJ)": 1.59, "r²SCAN-D4": 1.84, "B2GP-PLYP-D3(BJ)": 1.48, "CCSD(T)": 1.65}, {"member": "e⁻ + RuFCl2 → RuCl2 + F⁻", "note": "In B2GP-PLYP-D3(BJ), RuFCl2 slid away from the electronic state that it started in.", "ωB97M-V": -0.08, "PBE0-D3(BJ)": 0.05, "r²SCAN-D4": 0.41, "B2GP-PLYP-D3(BJ)": -0.12, "CCSD(T)": -0.08}, {"member": "e⁻ + RuFCl3 → RuCl3 + F⁻", "note": "The methods disagree on the spin of RuFCl3: the quintet is lower in PBE0-D3(BJ) and r²SCAN-D4, by up to 0.18 eV. The relaxed RuFCl3 is taken as the singlet in every method.", "ωB97M-V": -0.1, "PBE0-D3(BJ)": -0.1, "r²SCAN-D4": 0.08, "B2GP-PLYP-D3(BJ)": -0.06, "CCSD(T)": -0.16}], "agreement": {"margin": 0.05, "all methods": {"on_each_member's_sign": {"agree": 2, "disagree": 2}, "on_each_pair's_order": {"agree": 5, "disagree": 1}}, "PBE0-D3(BJ) against ωB97M-V": {"on_each_member's_sign": {"agree": 3, "disagree": 0, "too_close_to_tell": 1}, "on_each_pair's_order": {"agree": 5, "disagree": 0, "too_close_to_tell": 1}, "mean_difference": 0.0225, "mean_absolute_difference_as_percent_of_the_mean_size": 20.4, "mean_absolute_difference_in_changes_between_members_as_percent_of_their_mean_size": 25.1}, "r²SCAN-D4 against ωB97M-V": {"on_each_member's_sign": {"agree": 2, "disagree": 2}, "on_each_pair's_order": {"agree": 5, "disagree": 0, "too_close_to_tell": 1}, "mean_difference": 0.248, "mean_absolute_difference_as_percent_of_the_mean_size": 44.8, "mean_absolute_difference_in_changes_between_members_as_percent_of_their_mean_size": 36.9}, "B2GP-PLYP-D3(BJ) against ωB97M-V": {"on_each_member's_sign": {"agree": 4, "disagree": 0}, "on_each_pair's_order": {"agree": 5, "disagree": 0, "too_close_to_tell": 1}, "mean_difference": -0.055, "mean_absolute_difference_as_percent_of_the_mean_size": 17.2, "mean_absolute_difference_in_changes_between_members_as_percent_of_their_mean_size": 22.2}, "CCSD(T) against ωB97M-V": {"on_each_member's_sign": {"agree": 4, "disagree": 0}, "on_each_pair's_order": {"agree": 5, "disagree": 0, "too_close_to_tell": 1}, "mean_difference": -0.025, "mean_absolute_difference_as_percent_of_the_mean_size": 22.2, "mean_absolute_difference_in_changes_between_members_as_percent_of_their_mean_size": 30.2}}}, {"quantity": "the threshold at 0 K of dissociative ionisation, in eV", "methods_and_checks": ["A threshold is the least energy that an electron has to bring for the parts at rest, with no barrier or resonance calculated, and a negative one means that the step gives out energy. Single points in PySCF, in a triple-zeta basis with diffuse functions (quadruple zeta for CCSD(T)), on ωB97X-D3(BJ) structures, with a shared spin–orbit shift and, unless the value is vertical, zero-point energy. A member may never have been made. Each ion has the lowest form that any start reached. Other isomers weren't searched for, and may lie lower. The check that follows covers only the members that are marked as within it. On 16 measured thresholds of dissociative ionisation (of halomethanes, three hydrides and three carbonyls), ωB97M-V is off by a mean of 0.25 eV (2.1%), which passes the limit of 3% that was set beforehand, as do its trends."], "members": [{"member": "e⁻ + RuF → Ru⁺ + F + 2 e⁻", "note": "One determinant may give only part of the spin–orbit lowering of the free Ru⁺, so thresholds that produce it may be too high.", "ωB97M-V": 11.44, "PBE0-D3(BJ)": 11.51, "r²SCAN-D4": 11.89, "B2GP-PLYP-D3(BJ)": 11.42, "CCSD(T)": 11.47}, {"member": "e⁻ + RuFCl → RuCl⁺ + F + 2 e⁻", "ωB97M-V": 13.02, "PBE0-D3(BJ)": 12.96, "r²SCAN-D4": 13.18, "B2GP-PLYP-D3(BJ)": 13.01, "CCSD(T)": 13.11}, {"member": "e⁻ + RuFCl2 → RuCl2⁺ + F + 2 e⁻", "note": "In B2GP-PLYP-D3(BJ), RuFCl2 slid away from the electronic state that it started in.", "ωB97M-V": 13.03, "PBE0-D3(BJ)": 12.92, "r²SCAN-D4": 13.13, "B2GP-PLYP-D3(BJ)": 12.88, "CCSD(T)": 13.04}, {"member": "e⁻ + RuFCl3 → RuCl3⁺ + F + 2 e⁻", "note": "The methods disagree on the spin of RuFCl3: the quintet is lower in PBE0-D3(BJ) and r²SCAN-D4, by up to 0.18 eV. The relaxed RuFCl3 is taken as the singlet in every method.", "ωB97M-V": 12.93, "PBE0-D3(BJ)": 12.61, "r²SCAN-D4": 12.62, "B2GP-PLYP-D3(BJ)": 12.59, "CCSD(T)": 12.69}], "agreement": {"margin": 0.05, "all methods": {"on_each_member's_sign": {"agree": 4, "disagree": 0}, "on_each_pair's_order": {"agree": 5, "disagree": 0, "too_close_to_tell": 1}}, "PBE0-D3(BJ) against ωB97M-V": {"on_each_member's_sign": {"agree": 4, "disagree": 0}, "on_each_pair's_order": {"agree": 5, "disagree": 0, "too_close_to_tell": 1}, "mean_difference": -0.105, "mean_absolute_difference_as_percent_of_the_mean_size": 1.1, "mean_absolute_difference_in_changes_between_members_as_percent_of_their_mean_size": 25.1}, "r²SCAN-D4 against ωB97M-V": {"on_each_member's_sign": {"agree": 4, "disagree": 0}, "on_each_pair's_order": {"agree": 5, "disagree": 0, "too_close_to_tell": 1}, "mean_difference": 0.1, "mean_absolute_difference_as_percent_of_the_mean_size": 2.0, "mean_absolute_difference_in_changes_between_members_as_percent_of_their_mean_size": 48.1}, "B2GP-PLYP-D3(BJ) against ωB97M-V": {"on_each_member's_sign": {"agree": 4, "disagree": 0}, "on_each_pair's_order": {"agree": 5, "disagree": 0, "too_close_to_tell": 1}, "mean_difference": -0.13, "mean_absolute_difference_as_percent_of_the_mean_size": 1.0, "mean_absolute_difference_in_changes_between_members_as_percent_of_their_mean_size": 23.0}, "CCSD(T) against ωB97M-V": {"on_each_member's_sign": {"agree": 4, "disagree": 0}, "on_each_pair's_order": {"agree": 5, "disagree": 0, "too_close_to_tell": 1}, "mean_difference": -0.0275, "mean_absolute_difference_as_percent_of_the_mean_size": 0.7, "mean_absolute_difference_in_changes_between_members_as_percent_of_their_mean_size": 20.8}}}, {"quantity": "the threshold at 0 K of dissociative attachment, with the electron on what remains, in eV", "methods_and_checks": ["A threshold is the least energy that an electron has to bring for the parts at rest, with no barrier or resonance calculated, and a negative one means that the step gives out energy. Single points in PySCF, in a triple-zeta basis with diffuse functions (quadruple zeta for CCSD(T)), on ωB97X-D3(BJ) structures, with a shared spin–orbit shift and, unless the value is vertical, zero-point energy. A member may never have been made. Each ion has the lowest form that any start reached. Other isomers weren't searched for, and may lie lower. Thresholds of attachment aren't checked against measurements."], "members": [{"member": "e⁻ + RuF → Ru⁻ + F", "note": "ωB97M-V is 0.37 eV from CCSD(T) for this value, so the main value is unsure. The spin–orbit shift, which is only rough for a transition metal's ions, is 0.16 eV for this value. Its own record has more doubts.", "ωB97M-V": 3.61, "PBE0-D3(BJ)": 3.42, "r²SCAN-D4": 3.54, "B2GP-PLYP-D3(BJ)": 3.41, "CCSD(T)": 3.23}, {"member": "e⁻ + RuFCl → RuCl⁻ + F", "ωB97M-V": 3.48, "PBE0-D3(BJ)": 3.48, "r²SCAN-D4": 3.62, "B2GP-PLYP-D3(BJ)": 3.43, "CCSD(T)": 3.42}, {"member": "e⁻ + RuFCl2 → RuCl2⁻ + F", "note": "In B2GP-PLYP-D3(BJ), RuFCl2 slid away from the electronic state that it started in.", "ωB97M-V": 0.51, "PBE0-D3(BJ)": 0.79, "r²SCAN-D4": 1.23, "B2GP-PLYP-D3(BJ)": 0.56, "CCSD(T)": 0.61}, {"member": "e⁻ + RuFCl3 → RuCl3⁻ + F", "note": "The methods disagree on the spin of RuFCl3: the quintet is lower in PBE0-D3(BJ) and r²SCAN-D4, by up to 0.18 eV. The relaxed RuFCl3 is taken as the singlet in every method. CCSD(T) is unsure, since its triples move it by 0.82 eV for this value.", "ωB97M-V": -0.63, "PBE0-D3(BJ)": -0.46, "r²SCAN-D4": -0.01, "B2GP-PLYP-D3(BJ)": -0.37, "CCSD(T)": -0.64}], "agreement": {"margin": 0.05, "all methods": {"on_each_member's_sign": {"agree": 3, "disagree": 0, "too_close_to_tell": 1}, "on_each_pair's_order": {"agree": 5, "disagree": 1}}, "PBE0-D3(BJ) against ωB97M-V": {"on_each_member's_sign": {"agree": 4, "disagree": 0}, "on_each_pair's_order": {"agree": 5, "disagree": 1}, "mean_difference": 0.065, "mean_absolute_difference_as_percent_of_the_mean_size": 7.8, "mean_absolute_difference_in_changes_between_members_as_percent_of_their_mean_size": 10.1}, "r²SCAN-D4 against ωB97M-V": {"on_each_member's_sign": {"agree": 3, "disagree": 0, "too_close_to_tell": 1}, "on_each_pair's_order": {"agree": 5, "disagree": 1}, "mean_difference": 0.353, "mean_absolute_difference_as_percent_of_the_mean_size": 18.8, "mean_absolute_difference_in_changes_between_members_as_percent_of_their_mean_size": 18.2}, "B2GP-PLYP-D3(BJ) against ωB97M-V": {"on_each_member's_sign": {"agree": 4, "disagree": 0}, "on_each_pair's_order": {"agree": 5, "disagree": 0, "too_close_to_tell": 1}, "mean_difference": 0.015, "mean_absolute_difference_as_percent_of_the_mean_size": 6.8, "mean_absolute_difference_in_changes_between_members_as_percent_of_their_mean_size": 9.4}, "CCSD(T) against ωB97M-V": {"on_each_member's_sign": {"agree": 4, "disagree": 0}, "on_each_pair's_order": {"agree": 5, "disagree": 1}, "mean_difference": -0.0875, "mean_absolute_difference_as_percent_of_the_mean_size": 6.7, "mean_absolute_difference_in_changes_between_members_as_percent_of_their_mean_size": 9.5}}}]}